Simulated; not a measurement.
{"material": "amorphous Hf₆₆Ti₂₈Nb₆ oxide", "family": "amorphous high-κ oxides", "design": {"base": "Hf", "second": "Ti", "second_percent": 28, "third": "Nb", "third_percent": 6, "fourth": null, "fourth_percent": 0, "nitrogen": 0}, "nominal_atomic_percent": {"Hf": 21.78, "Nb": 1.98, "O": 67.0, "Ti": 9.24}, "method": "One cell of this glass, which learned potentials quenched from the melt and DFT then relaxed. One cell's values scatter about the glass's. Springs kept the hot anions from pairing. So fast a quench leaves more disorder than a real glass has, and the composition may really crystallise or unmix. VASP then calculated the cells in r²SCAN+rVV10 at one k-point, without spin. A cell counts as relaxed if no force is over 0.15 eV/Å. A learned potential proposes how the ions follow a strain or a field, and directions in which it slides are pinned. That can leave one cell's modulus a fifth too high. The moduli are Voigt's averages, an upper bound. Neighbours are counted within 1.32 times the cation's usual distance to its three nearest anions, and their means are over the cations. The mean bond length averages each kind of bond's median. The formation energy is from the elements' crystals and molecules, whose runs had their own cutoff and k-meshes, with no correction. The electrons' responses are plain r²SCAN's. The spectrum is of independent electrons on a finer mesh, with the empty bands raised by HSE06's shift. Tauc's line is fitted where α is 30,000 to 200,000 per cm, and no gap is given where it ends well below the cells' lowest transitions. The index is at 633 nm, from ε∞ in a finite field, with that spectrum's dispersion.", "check_against_measurements": {"summary": "Against measurements on dense films and bulk glasses of oxides and oxynitrides, this method's mean error, and its root-mean-square error in a change, were: density 1% low and 5% (45 cases); Young's modulus 18% low and 21% (29 cases); index 1% high and 3% (34 cases); dielectric constant κ 3% low and 37% (76 cases); Tauc gap 13% low and 23% (31 cases, and 1 with no value). Over amorphous materials of all sorts, they were 1% high and 2% for 50 bond lengths, and 1% high and 13% for 53 coordination numbers. No formation energy or thermal conductivity was compared.", "properties": {"density": {"bar": "met", "least_change_taken_as_resolved": "12%"}, "Young's modulus": {"bar": "missed, with an error in a change of 21% (23% among films), against a bar of 11% and 64% for predicting no change", "least_change_taken_as_resolved": "26%"}, "refractive index": {"bar": "missed, with an error in a change of 4.1% among films, against a bar of 3.5% and 19% for predicting no change", "least_change_taken_as_resolved": "7%"}, "dielectric constant κ": {"bar": "missed, with an error in a change of 37% (45% among films), against a bar of 15% and 90% for predicting no change", "least_change_taken_as_resolved": "57%"}, "Tauc gap": {"bar": "missed, with an error in a change of 23%, against a bar of 9% and 39% for predicting no change", "least_change_taken_as_resolved": "26%"}, "mean bond length": {"bar": "missed, with an error in a change of 2.7% among films, against a bar of 2% and 22% for predicting no change", "least_change_taken_as_resolved": "4%"}, "mean coordination number": {"bar": "missed, with an error in a change of 13% (15% among films), against a bar of 10% and 69% for predicting no change", "least_change_taken_as_resolved": "17%"}}}, "atoms_in_the_cell": {"Hf": 22, "Nb": 2, "O": 69, "Ti": 10}, "density_g_per_cm3": 7.675, "youngs_modulus_gpa": 154.825, "mean_coordination": 6.235, "mean_bond_length_angstrom": 2.057, "formation_energy_ev_per_atom": -3.564, "static_dielectric_constant": 22.798, "refractive_index": 2.193, "tauc_gap_ev": 4.334, "bulk_modulus_gpa": 139.898, "shear_modulus_gpa": 58.844, "electronic_dielectric_constant": 4.619, "hse06_gap_between_levels_at_gamma_ev": 4.276, "failures": [], "structure_from_the_learned_potential": {"cubic_cell_side_angstrom": 10.734, "positions_angstrom": {"Hf": [[5.453, 2.043, 8.56], [10.053, 1.846, 6.512], [8.263, 8.657, 1.568], [1.352, 6.559, 2.954], [0.739, 9.456, 1.376], [4.598, 6.152, 4.465], [8.814, 0.075, 9.696], [4.33, 9.483, 5.665], [9.256, 0.746, 3.4], [9.24, 7.567, 7.588], [7.798, 4.655, 6.078], [3.323, 1.403, 1.755], [6.258, 2.207, 1.151], [7.686, 5.52, 2.051], [10.236, 6.248, 0.139], [2.745, 1.043, 7.117], [1.495, 1.552, 9.794], [5.6, 9.647, 10.295], [9.252, 3.06, 0.347], [6.092, 10.399, 3.198], [7.505, 10.257, 6.583], [6.088, 7.227, 7.367]], "Nb": [[1.98, 7.232, 6.251], [5.004, 2.46, 4.893]], "O": [[5.012, 0.715, 0.304], [6.38, 0.257, 8.49], [8.839, 6.533, 5.822], [5.875, 5.418, 3.017], [4.051, 10.236, 2.541], [1.977, 0.212, 0.606], [1.527, 10.609, 8.596], [4.032, 7.37, 6.303], [4.089, 8.294, 0.272], [2.191, 2.782, 0.541], [0.826, 4.707, 3.498], [10.271, 1.475, 10.133], [4.461, 2.271, 6.774], [3.838, 10.184, 7.411], [4.159, 4.033, 4.58], [1.307, 5.807, 0.992], [9.922, 9.119, 8.966], [9.577, 3.794, 6.979], [6.737, 3.542, 7.8], [5.751, 3.281, 10.091], [5.154, 1.613, 3.045], [9.593, 10.137, 0.992], [3.611, 5.592, 10.721], [0.244, 7.422, 4.485], [9.893, 2.269, 2.119], [10.334, 6.233, 8.802], [6.67, 3.059, 5.215], [8.34, 4.535, 10.006], [3.632, 6.386, 2.453], [6.143, 8.987, 1.651], [0.141, 4.134, 10.123], [0.512, 8.191, 7.057], [8.925, 0.686, 7.773], [6.195, 8.737, 6.034], [6.198, 5.606, 0.506], [3.441, 0.679, 5.158], [8.1, 7.164, 3.153], [7.424, 0.875, 2.343], [7.597, 8.573, 7.986], [8.571, 4.581, 4.087], [4.44, 3.331, 1.559], [2.164, 4.589, 8.83], [1.148, 5.581, 6.724], [8.222, 9.574, 3.486], [7.79, 1.666, 10.532], [5.117, 8.341, 8.826], [9.65, 4.857, 1.605], [5.947, 0.199, 5.175], [2.341, 9.083, 5.184], [10.243, 2.362, 4.546], [7.569, 3.517, 1.684], [7.534, 9.455, 10.477], [0.969, 0.657, 5.957], [9.047, 9.029, 5.967], [2.547, 6.354, 4.64], [6.123, 5.817, 5.785], [1.006, 8.235, 10.493], [7.658, 5.983, 7.922], [2.175, 8.488, 2.458], [5.109, 5.869, 8.647], [10.427, 7.688, 1.882], [2.089, 1.393, 3.206], [4.891, 8.219, 3.858], [0.942, 2.444, 7.843], [8.579, 0.807, 5.325], [8.371, 6.928, 0.539], [2.488, 7.501, 8.359], [0.203, 10.294, 3.339], [3.417, 1.746, 8.964]], "Ti": [[0.448, 4.548, 8.077], [3.9, 7.032, 9.463], [9.211, 7.845, 4.538], [1.026, 8.867, 8.779], [2.068, 4.508, 10.621], [1.716, 0.023, 4.42], [10.072, 3.795, 3.355], [4.003, 8.394, 2.175], [4.744, 5.128, 1.471], [6.729, 4.754, 9.277]]}}, "structure_relaxed_by_dft": {"cubic_cell_side_angstrom": 10.721, "positions_angstrom": {"Hf": [[5.433, 2.053, 8.548], [10.043, 1.825, 6.503], [8.241, 8.657, 1.563], [1.361, 6.553, 2.954], [0.745, 9.437, 1.384], [4.598, 6.14, 4.464], [8.81, 0.077, 9.694], [4.323, 9.469, 5.658], [9.245, 0.748, 3.384], [9.227, 7.558, 7.589], [7.792, 4.644, 6.078], [3.32, 1.408, 1.757], [6.257, 2.204, 1.149], [7.684, 5.521, 2.036], [10.237, 6.256, 0.144], [2.733, 1.044, 7.107], [1.497, 1.545, 9.786], [5.582, 9.648, 10.259], [9.247, 3.062, 0.341], [6.087, 10.384, 3.198], [7.491, 10.251, 6.576], [6.082, 7.223, 7.347]], "Nb": [[1.98, 7.229, 6.24], [5.01, 2.444, 4.882]], "O": [[4.994, 0.715, 0.311], [6.353, 0.259, 8.476], [8.844, 6.509, 5.821], [5.873, 5.437, 3.003], [4.041, 10.225, 2.563], [1.966, 0.208, 0.617], [1.525, 10.586, 8.598], [4.043, 7.349, 6.295], [4.071, 8.299, 0.265], [2.189, 2.773, 0.544], [0.823, 4.703, 3.492], [10.256, 1.48, 10.116], [4.448, 2.263, 6.757], [3.818, 10.163, 7.407], [4.171, 4.021, 4.557], [1.312, 5.799, 1.001], [9.896, 9.101, 8.97], [9.56, 3.775, 6.973], [6.715, 3.545, 7.781], [5.741, 3.286, 10.076], [5.155, 1.611, 3.028], [9.587, 10.125, 0.985], [3.607, 5.585, 10.705], [0.252, 7.412, 4.49], [9.868, 2.269, 2.112], [10.328, 6.221, 8.791], [6.678, 3.044, 5.205], [8.327, 4.539, 10.001], [3.624, 6.386, 2.452], [6.114, 8.969, 1.651], [0.149, 4.128, 10.105], [0.497, 8.177, 7.058], [8.916, 0.673, 7.764], [6.192, 8.731, 6.012], [6.189, 5.623, 0.494], [3.435, 0.66, 5.149], [8.101, 7.164, 3.142], [7.418, 0.878, 2.337], [7.579, 8.574, 7.971], [8.555, 4.583, 4.074], [4.435, 3.334, 1.551], [2.168, 4.566, 8.815], [1.134, 5.58, 6.715], [8.193, 9.569, 3.473], [7.775, 1.669, 10.52], [5.108, 8.329, 8.806], [9.642, 4.855, 1.596], [5.929, 0.213, 5.171], [2.329, 9.049, 5.193], [10.22, 2.347, 4.534], [7.556, 3.522, 1.685], [7.513, 9.461, 10.474], [0.964, 0.631, 5.947], [9.034, 9.006, 5.958], [2.551, 6.326, 4.64], [6.127, 5.811, 5.774], [1.002, 8.204, 10.483], [7.65, 5.98, 7.914], [2.181, 8.486, 2.471], [5.102, 5.866, 8.638], [10.426, 7.676, 1.887], [2.086, 1.399, 3.217], [4.884, 8.204, 3.863], [0.943, 2.42, 7.82], [8.569, 0.789, 5.315], [8.371, 6.933, 0.532], [2.489, 7.498, 8.331], [0.204, 10.283, 3.324], [3.407, 1.749, 8.951]], "Ti": [[0.448, 4.537, 8.063], [3.895, 7.031, 9.456], [9.2, 7.824, 4.542], [1.02, 8.848, 8.771], [2.07, 4.5, 10.61], [1.718, 0.01, 4.41], [10.053, 3.79, 3.356], [4.016, 8.381, 2.174], [4.744, 5.13, 1.469], [6.721, 4.754, 9.263]]}}, "run_times": ["melt and quench on the learned potential PET-MAD-S 1.6 (with VASP's single points, to correct its pressure), 6 runs (97 to 103 atoms): 6,106 to 11,643 s each on 4 vCPUs (AMD EPYC, Intel Xeon).", "r²SCAN+rVV10 relaxation in VASP, 6 runs (97 to 103 atoms): 323 to 2,230 s each on 16 vCPUs (AMD EPYC, Intel Xeon).", "r²SCAN response to a field in VASP, 4 runs (97 to 103 atoms): 1,819 to 2,492 s each on 16 vCPUs (AMD EPYC).", "r²SCAN+rVV10 force constants in VASP, 4 runs (97 to 103 atoms): 936 to 1,815 s each on 16 vCPUs (AMD EPYC).", "r²SCAN+rVV10 elastic constants in VASP, 6 runs (97 to 103 atoms): 1,133 to 3,286 s each on 16 vCPUs (AMD EPYC, Intel Xeon).", "HSE06 levels in VASP, 4 runs (97 to 103 atoms): 187 to 370 s each on 16 vCPUs (AMD EPYC, Intel Xeon).", "r²SCAN optical spectrum in VASP, 4 runs (97 to 103 atoms): 536 to 741 s each on 16 vCPUs (AMD EPYC, Intel Xeon)."]}